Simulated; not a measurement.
{"formula": "SrMg2VF8", "space_group": "Cmmm", "property": "magnetic ordering temperature, exchange couplings and magnons", "method": {"name": "r²SCAN+U (U = 1 eV on V) fit to collinear orders' energies, with a classical Monte Carlo", "program": "The DFT code and UppASD 6.0.2", "known_error": "On oxides and fluorides with a U it was mostly too low, and came within a quarter of the measured ordering temperature for 7 of 9 in our first test but only 1 of 11 in a second, where it gave 0.1 to 2 times the measured one, and it was far too high for a ferromagnetic iodide."}, "notes": ["These values belong to the calculated collinear order, which may well not be the real one, and another order would have others.", "The couplings are from the energies of collinear orders, with the relaxed crystal held. 10 runs were made, in cells of up to 24 atoms. The k-meshes have 30 to 36 points.", "The model leaves out anisotropy, which can hold a collinear order against a small gain.", "The Curie–Weiss temperature is much rougher than an ordering temperature, and can have the wrong sign where couplings compete.", "A coupling's neighbours are the number of such pairs that an atom of its first site has, on average.", "With the same couplings, quantum spins S would have mean-field and Curie–Weiss temperatures (S + 1)/S times as large as these classical ones.", "With a U the couplings and magnons may still be too strong. Classical spins order too low, which can hide that in the temperature.", "The remaining notes are on the crystal's structure and ground state.", "In our tests on five chlorides and bromides, the gap in r²SCAN with a U was up to 1.5 eV too narrow. We have tested no fluoride, whose gap may be several eV too narrow.", "r²SCAN+U can choose the wrong magnetic order, or give one to a crystal that really has none."], "caution": "Some of these results are doubtful; see the notes after them.", "values": {"curie_temperature_K": null, "mean_field_temperature_K": null, "curie_weiss_temperature_K": -0.8, "model_keeps_the_order": false, "magnon_bandwidth_meV": null, "mean_spins_with_what_they_induce_μB": {"V": 3.0}, "chief_couplings": [{"pair": "V–V", "distance_Å": 4.94, "neighbours": 4, "J_meV": 0.01}, {"pair": "V–V", "distance_Å": 6.49, "neighbours": 2, "J_meV": -0.11}, {"pair": "V–V", "distance_Å": 6.92, "neighbours": 2, "J_meV": -0.01}]}, "structure": {"cell": {"a": 6.919, "b": 7.05, "c": 6.487}, "sites": [["Sr", "2a", 0, 0, 0], ["Mg", "4l", 0, 0.5, 0.2615], ["V", "2d", 0, 0, 0.5], ["F", "4i", 0, 0.3318, 0], ["F", "4j", 0, 0.3058, 0.5], ["F", "8o", 0.2186, 0, 0.28]], "relaxed_in": "r²SCAN+U (U = 1 eV on V)", "starting_structure": "a calculated one from the Alexandria database"}, "ground_state": {"method": "r²SCAN+U", "program": "dft", "energy_above_hull_meV_per_atom": 86, "magnetic_order": "ferromagnetic", "kind_of_order_is_decided_in_this_method": false}, "notes_on_the_results": {"notes": ["They are fitted to E = −Σ J e·e over pairs of unit vectors, so a positive J favours parallel spins. There are 4 couplings, out to 8.2 Å, which take in those of longer bonds. Of the couplings, 1 is too small to tell from none, and taken as none. The fit has no separate term for one bond within that reach, at 7.05 Å, so its coupling is either missing or taken in by others. The fit misses the energies by 0.00 meV per spin, where those energies span 0.26 meV per spin. One of the orders lies 0.22 meV per spin below the calculated order.", "All of one atom's couplings add up to: V −0.20 meV.", "Cooled in UppASD, the model ends in a spiral with a period of about 11 Å, 0.23 meV per spin below this order. In that state the V–V pairs at 6.49 Å that are parallel in this order have a mean cosine of −1.00, and the V–V pairs at 6.92 Å that are parallel in this order have a mean cosine of −0.74.", "In a classical Monte Carlo (UppASD) the cooled state orders at 0.36 K, against 0.96 K in mean field. Since that state isn't the collinear order that was calculated, neither of its temperatures is given as a value.", "The remaining notes are on the crystal's structure and ground state.", "The magnetic order is undecided, since the lowest states are too close to rank with confidence.", "The gap depends on the order: in r²SCAN+U and on the same k-points, another state, with opposed spins and no net moment, has a gap that is 0.09 eV wider."]}, "run_times": {"this_property": ["r²SCAN+U single point, 2 runs (24 atoms, 36 k-points, spin-polarised): 7 to 10 s each on 16 vCPUs (AMD EPYC).", "r²SCAN+U single point, 8 runs (24 atoms, spin-polarised): from 20 s to 30 s (both of those: 30 k-points) on 4 vCPUs (AMD EPYC), summing to 3.3 min.", "UppASD, classical Heisenberg Monte Carlo temperature scan with the model's ground state (1 spin and 4 couplings per cell, supercells of some thousands of spins): 31 s on 16 vCPUs (AMD EPYC).", "Together these used 26 vCPU-minutes."]}}